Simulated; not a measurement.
{"formula": "PuSi", "space_group": "Pnma", "property": "plasma frequency and Fermi velocity", "method": {"name": "r²SCAN", "program": "The DFT code and BoltzTraP2 26.3.1", "known_error": "In our tests on 28 metals, its plasma frequencies missed the measured ones by 13% in the median and were mostly too high, most of all in the magnets Fe and FeSn, at 1.7 and 2.6 times the measured."}, "notes": ["BoltzTraP2 interpolated the bands from 486 irreducible k-points. The sums over the Fermi surface are at 300 K, without spin–orbit coupling. The plasma frequency is Drude's, unscreened. All electrons are taken to have one mean free path λ, which isn't calculated. Correlations that make electrons heavier are left out.", "In reality an actinide's 5f bands are much changed by spin–orbit coupling and by correlation, which are left out, so these figures are only a rough guide wherever those bands reach the Fermi level.", "These are the figures of the magnetic order that is given, and can change much with that order.", "The remaining notes are on the crystal's structure and ground state.", "A partly filled 5f shell has several states in r²SCAN, and a calculation can end in one that is up to 0.1 eV per atom above the lowest, with another gap and another ranking of the magnetic orders. In our tests, r²SCAN's volumes for metals with moments on plutonium ran from 6% too small to 10% too large.", "The ground state's moments on plutonium are the spins alone, without the orbital moments that spin–orbit coupling brings. The real moments on plutonium, and their order, may be quite different, and in many such metals they vanish.", "DFT can miss strong correlation in the 5f bands of plutonium, so the real states at the Fermi level may be quite different.", "r²SCAN can give a metal moments that are too large, or that the real one lacks, and can choose the wrong order."], "caution": "The crystal's structure or ground state is in some doubt; see the notes after the results.", "values": {"plasma_frequency_eV": 1.85, "rms_fermi_velocity_1e5_m_per_s": 2.82, "resistivity_times_mean_free_path_1e-16_ohm_m2": 45.4, "lowest_plasma_frequency_eV": 1.75, "highest_plasma_frequency_eV": 2.01, "resistivity_times_mean_free_path_along_best_axis_1e-16_ohm_m2": 45.1, "resistivity_times_mean_free_path_along_worst_axis_1e-16_ohm_m2": 45.8, "spin_polarisation_of_current_percent": -27}, "structure": {"cell": {"a": 8.057, "b": 3.839, "c": 5.796}, "sites": [["Pu", "4c", 0.1775, 0.25, 0.1059], ["Si", "4c", 0.0316, 0.25, 0.6186]], "relaxed_in": "r²SCAN", "starting_structure": "a measured one from the Crystallography Open Database"}, "ground_state": {"method": "r²SCAN", "program": "dft", "energy_above_hull_meV_per_atom": 0, "magnetic_order": "ferromagnetic"}, "notes_on_the_results": {"notes": ["The plasma frequency is 2.01 eV along b, 1.80 along c and 1.75 along a, with a root mean square of 1.85.", "The resistivity times λ is 45.1 × 10⁻¹⁶ Ω m² along c, 45.1 along a and 45.8 along b, with a harmonic mean of 45.4.", "The mean plasma frequency is 1.12 eV for the majority spin and 1.48 eV for the minority spin, which add in squares. In these sums the two spins have 0.26 and 0.11 states per eV and atom, with root-mean-square velocities of 2.02 and 4.22 × 10⁵ m/s. With one relaxation time, the current's spin polarisation is 27%, in favour of the minority spin.", "The remaining notes are on the crystal's structure and ground state.", "Spin–orbit coupling takes the ground state's density of states at the Fermi level from 0.40 to 0.75 per eV per atom. So large a change may come from a sharp peak, and is then unreliable."]}, "run_times": {"this_property": ["r²SCAN single point with band energies, 5 runs (8 atoms, 490 k-points, spin-polarised): from 50 s (bands at 84 k-points) to 84 s (bands at 486 k-points) on 16 vCPUs (AMD EPYC), summing to 5.3 min.", "BoltzTraP2, band interpolation and Boltzmann transport, 3 runs (8 atoms): from 5 s (17 bands, 84 irreducible k-points) to 9 s (21 bands, 486 irreducible k-points) on 4 vCPUs (AMD EPYC), summing to 23 s.", "Together these used 87 vCPU-minutes."]}}